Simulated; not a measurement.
{"formula": "TlBaPS4", "space_group": "P2_1/m", "property": "Bader charges", "method": {"name": "r²SCAN+rVV10, with Bader's analysis of the density", "program": "our DFT code", "known_error": "In our tests on over 100 crystals, our DFT code's and VASP's mean charges of an element differed by 0.01 e in the median, and by about 0.3 e at most, in perchlorates, where our DFT code's match a calculation with all the electrons."}, "notes": ["Sites are numbered by element in the order of the structure's list, and are given only where an element's atoms differ by 0.05 e or more.", "A Bader charge is not an oxidation state: in a salt it's usually smaller, and in an alloy it also counts how the atoms share the space.", "Our own script averages the atoms' charges, and gives any maximum of the density on a bond between two like atoms of a non-metal or metalloid to those atoms.", "The values leave out spin–orbit coupling.", "The remaining notes are on the crystal's structure and ground state.", "The gap in r²SCAN+rVV10 is typically 20 to 30% too narrow, by our tests."], "values": {"mean_charges_e": {"Tl": 0.67, "Ba": 1.5, "P": 1.58, "S": -0.94}, "charges_of_unlike_sites_e": {"S1": -0.99, "S2": -0.94, "S3": -0.92}, "mean_basin_volumes_Å3": {"Tl": 31.4, "Ba": 26.0, "P": 9.9, "S": 29.8}}, "structure": {"cell": {"a": 6.616, "b": 6.679, "c": 8.879, "beta": 107.82}, "sites": [["Tl", "2e", 0.2028, 0.25, 0.4203], ["Ba", "2e", 0.2769, 0.25, 0.9652], ["P", "2e", 0.6781, 0.25, 0.7761], ["S", "2e", 0.8183, 0.25, 0.0202], ["S", "2e", 0.8927, 0.25, 0.6559], ["S", "4f", 0.5155, 0.5044, 0.2777]], "relaxed_in": "r²SCAN+rVV10", "starting_structure": "a calculated one from the Alexandria database"}, "ground_state": {"method": "r²SCAN+rVV10", "program": "our DFT code", "energy_above_hull_meV_per_atom": 0, "magnetic_order": "none"}, "run_times": {"this_property": ["Our DFT code, r²SCAN+rVV10 single point with Bader charges (14 atoms, 96 k-points): 12 s on 16 vCPUs (AMD EPYC)."]}}